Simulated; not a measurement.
{"material": "amorphous Si₆₃Ca₃₇ oxide", "nominal_atomic_percent": {"Ca": 14.07, "O": 61.98, "Si": 23.95}, "how_its_cells_were_made": "The learned potential PET-MAD-S 1.6 cooled 6 melts of about 100 atoms (starting temperature 3200 to 4200 K) at 71 to 92 K/ps, with its pressure corrected to DFT's, to 45% of their starting temperature, and then to 300 K in a few ps. VASP, in r²SCAN+rVV10 without spin, then relaxed each glass's atoms and volume at 0 K. Springs kept the hot anions from pairing. So fast a quench leaves more disorder than a real glass has, and the composition may really crystallise or unmix.", "cell": "Number 6 of 6. One cell's values scatter about the glass's.", "atoms_in_the_cell": {"Ca": 14, "O": 62, "Si": 24}, "structure": {"method": "A learned potential's quench, last relaxed in r²SCAN+rVV10 by our DFT code.", "cubic_cell_side_angstrom": 11.026, "positions_angstrom": {"Ca": [[6.9, 8.5, 6.26], [7.57, 6.79, 10.72], [1.96, 0.32, 2.9], [4.52, 5.67, 5.28], [9.39, 3.03, 8.17], [4.97, 9.45, 9.61], [10.3, 4.73, 10.73], [9.97, 0.17, 6.29], [7.72, 0.01, 9.44], [6.67, 6.66, 3.21], [9.92, 9.06, 3.72], [5.53, 1.42, 0.96], [10.13, 9.06, 0.46], [1.97, 4.05, 7.23]], "O": [[1.95, 8.57, 7.56], [1.0, 6.34, 6.91], [9.63, 2.84, 4.23], [0.44, 7.15, 2.65], [3.0, 7.98, 2.69], [2.38, 4.48, 2.62], [6.33, 10.21, 0.15], [9.35, 4.8, 6.0], [9.41, 1.57, 1.96], [2.88, 10.25, 9.44], [0.08, 2.85, 6.49], [8.0, 9.84, 4.69], [3.73, 1.68, 10.03], [5.86, 5.79, 9.33], [6.14, 10.28, 2.71], [3.69, 2.26, 7.56], [4.5, 3.29, 1.44], [0.56, 4.52, 4.52], [3.91, 5.71, 7.52], [0.8, 9.57, 2.11], [10.77, 4.75, 2.06], [7.63, 1.61, 0.02], [10.96, 4.63, 8.54], [3.54, 1.2, 5.03], [3.3, 5.56, 0.53], [6.49, 7.87, 1.34], [9.66, 6.67, 0.74], [8.86, 9.28, 7.33], [5.08, 7.87, 4.48], [8.49, 9.5, 1.83], [9.82, 0.15, 10.78], [10.03, 2.69, 10.58], [7.02, 6.33, 5.6], [10.79, 9.51, 9.28], [3.13, 0.2, 0.97], [8.4, 8.66, 9.82], [3.23, 9.84, 4.38], [5.62, 10.5, 5.34], [0.98, 0.08, 7.83], [7.03, 1.3, 4.05], [5.74, 3.14, 9.12], [7.19, 3.86, 4.87], [1.81, 7.82, 0.43], [5.49, 7.98, 7.95], [5.67, 2.27, 6.06], [1.47, 6.19, 9.6], [10.12, 7.13, 8.59], [9.0, 6.6, 3.31], [0.75, 2.43, 2.84], [5.62, 0.51, 8.66], [3.39, 3.77, 5.48], [1.11, 0.86, 10.24], [8.25, 1.82, 6.4], [3.82, 7.35, 9.73], [9.73, 0.86, 8.44], [2.66, 7.39, 5.24], [10.7, 0.36, 4.01], [7.25, 4.44, 7.44], [4.76, 5.5, 2.92], [3.52, 10.45, 6.96], [8.02, 4.6, 9.89], [0.28, 8.66, 5.49]], "Si": [[10.3, 1.72, 3.27], [1.39, 7.8, 6.21], [6.71, 4.43, 8.99], [6.92, 9.43, 1.46], [4.72, 6.67, 8.49], [4.03, 10.74, 5.48], [0.93, 4.07, 3.0], [4.78, 1.86, 8.77], [2.64, 6.68, 10.64], [10.42, 3.73, 5.36], [2.24, 10.11, 7.92], [6.78, 10.72, 4.14], [7.73, 4.95, 5.96], [7.15, 2.28, 5.36], [10.12, 6.29, 2.25], [3.58, 8.24, 4.16], [9.2, 1.59, 0.35], [3.86, 4.66, 1.88], [1.55, 8.16, 2.0], [4.09, 2.45, 5.96], [10.9, 0.19, 9.34], [2.67, 0.52, 10.51], [0.35, 6.15, 8.39], [9.51, 8.66, 8.64]]}}, "density": {"method": "The volume that VASP's r²SCAN+rVV10 gave after the learned potential's quench.", "known_error": "It was 4% from the measured density (root mean square) in 45 oxide glasses and dense films.", "g_per_cm3": 2.76}, "thermal_conductivity": {"method": "Calculated by the harmonic theory of Allen and Feldman, in r²SCAN+rVV10 without spin, by our plane-wave PAW DFT code. That relaxed the cell's atoms again at its volume, to 0.003 eV/Å, and found its force constants by perturbation theory, at 500 eV and Γ. They were interpolated to 4×4×4 wavevectors, with the long-ranged forces of the Born charges. A mode's diffusivity sums its couplings to the others by the heat flux, and we gave that sum's delta function a Gaussian's standard deviation of 1.3 meV, which is four spacings of the lower half of the modes. The modes have Bose–Einstein statistics, and the structure is frozen at every temperature. Anharmonicity, the long free paths of sound waves, any electrons' heat and a film's interfaces are left out.", "known_error": "It usually reads low, and it failed its check on films. For about 55 bulk oxide glasses at room temperature, it gave a median 0.8 of the measured value, and 0.65 to 1.1 for eight in ten. About a quarter of those were measured as diffusivities, which we multiplied by our own heat capacities. For 19 oxide and nitride films the median was 0.8 too, but that range was 0.5 to 1.6, and it predicted the changes between one laboratory's films no better than assuming none. In–Zn and In–Ga–Zn oxides read 0.45 to 0.75, and no oxide of Hf or Zr could be checked. Other temperatures are nearly unchecked, and the cold values can be much lower still, as Si₃N₄'s was at 100 K.", "at_300_k_w_per_m_k": 0.84, "along_x_y_and_z_at_300_k_w_per_m_k": [0.843, 0.825, 0.852], "by_temperature_w_per_m_k": {"100 K": 0.456, "150 K": 0.615, "200 K": 0.718, "250 K": 0.789, "300 K": 0.84, "400 K": 0.909, "500 K": 0.952, "600 K": 0.979}}, "dielectric_response": {"method": "Perturbation theory in r²SCAN+rVV10 by our DFT code, on a shifted 2×2×2 mesh, with the ions' part from the harmonic modes at Γ. One soft mode can dominate that part in a cell.", "known_error": "These weren't themselves checked against measurements. In 356 oxide cells both constants were a median 2% above those of a method in VASP, whose static constant erred by about 25% against measured oxides. That one was 1.6 to 1.8 times too high for five of nine films with much La or Zr, and only 0.4 to 0.6 of the four highest measured constants, those of Nb₂O₅, SrTa₂O₆, LaLuO₃ and a bismuth borate.", "electronic_dielectric_constant": 2.61, "static_dielectric_constant": 7.53, "mean_born_charges_e": {"Ca": 2.37, "O": -1.76, "Si": 3.16}}, "run_times": ["r²SCAN+rVV10 relaxation, perturbation theory with a field and Allen–Feldman sums in our DFT code (100 atoms): 425 s on 16 vCPUs (AMD EPYC)."]}